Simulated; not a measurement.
{"formula": "TlInSe2", "space_group": "I4/mcm", "property": "relaxed structure and ground state", "method": {"name": "r²SCAN+D3", "program": "dft", "in_general": "The crystal is relaxed with density functional theory in a plane-wave PAW code, using r²SCAN+D3, with spin. That is r²SCAN, a meta-GGA functional, with the D3(BJ) correction for dispersion forces. DFT starts from a learned potential's guess (PET-MAD or PET-OMat) where that lies near the starting structure, and from the starting structure too where the guess goes far. A few collinear magnetic orders are tried wherever a moment survives, and the relaxation keeps the starting symmetry unless such an order lowers it. All this is at 0 K, for perfectly ordered crystals, without zero-point energy, spin–orbit coupling or a Hubbard U. D3 adds an attraction between pairs of atoms, whose strength goes by their elements and their numbers of neighbours. It is used with Becke–Johnson damping and without its three-body term. D4 has one, but its pair terms differ too, since they depend on charges and have other fitted numbers. In the binding between layers, chains or molecules, that difference outweighed the triples in about half of 38 crystals that we compared. For some elements the pairs' strength can change abruptly with the number of neighbours, which put steps of up to 75 meV per atom in the energies of their measured crystals as we scaled the cells. Such steps turned up with Cr, Mn, Fe, Co, Ni, Ge, Mo, Tc, Ru, Pd, In, Sn, W, Re, Tl and Pb, though seldom with some of them.", "caveats": ["Spin–orbit coupling, which is left out, may narrow or close this gap. In our tests on 202 insulators with thallium, pooled over methods from PBE and r²SCAN to hybrids and G₀W₀, it took 0.15 eV off the gap in the median, and up to 1.0."]}, "notes": ["The dispersion term of r²SCAN+D3 can change abruptly with an atom's number of neighbours. As we scaled measured crystals' cells, this put steps of up to 5 meV per atom in the energies of some with In, and of up to 6 meV per atom in the energies of some with Tl. We didn't check this crystal or its elements' references for such a step. One could make its cell and energy wrong."], "values": {"volume_Å3_per_atom": 28.0, "density_g_per_cm3": 7.07, "formation_energy_eV_per_atom": -0.674, "band_gap_eV": 0.97, "least_direct_gap_eV": 0.97, "magnetic_order": "none"}, "structure": {"cell": {"a": 8.08, "c": 6.862}, "sites": [["Tl", "4a", 0, 0, 0.25], ["In", "4b", 0, 0.5, 0.25], ["Se", "8h", 0.1729, 0.6729, 0]], "relaxed_in": "r²SCAN+D3", "starting_structure": "a measured one from the Crystallography Open Database", "before_relaxation": {"space_group": "I4/mcm", "cell": {"a": 8.064, "c": 6.833}, "sites": [["Tl", "4a", 0, 0, 0.25], ["In", "4b", 0, 0.5, 0.25], ["Se", "8h", 0.174, 0.674, 0]]}}, "measured": ["Measured at an unlisted temperature: a = 8.064 Å and c = 6.833 Å (Banys et al., Materials Letters 9, 269, 1990; COD 1537727). The relaxed volume is 0.8% larger. In the measured cell, the relaxed fractional coordinates put every atom within 0.02 Å of its measured place."], "notes_on_the_results": {"notes": ["Relaxed TlInSe₂: space group I4/mcm, 8 atoms in the primitive cell, 28.00 Å³ per atom, 7.07 g/cm³", "Neighbours: Tl has 2 Tl at 3.43 Å and 8 Se at 3.45 Å [TlSe₈ square antiprism]. In has 4 Se at 2.62 Å [InSe₄ tetrahedron, angles 98 to 115°]. Se has 2 In at 2.62 Å (82° apart) and 4 Tl at 3.45 Å. The shortest In–In distance is 3.43 Å.", "Formation energy: −0.674 eV per atom, from hcp Tl (space group P6_3/mmc), fcc In (space group Fm-3m, not its usual form) and trigonal Se (space group P3_121).", "Magnetism: no moments survive from a start with parallel spins.", "Band gap (r²SCAN+D3): 0.97 eV, direct, at the zone-boundary point k = (1, 0, 0). Spin–orbit coupling, which is left out, may narrow or close this gap. In our tests on 202 insulators with thallium, pooled over methods from PBE and r²SCAN to hybrids and G₀W₀, it took 0.15 eV off the gap in the median, and up to 1.0. Here k is in the reciprocal axes of the conventional cell."]}, "run_times": {"this_calculation": ["r²SCAN+D3 single point (8 atoms, 45 k-points, spin-polarised): 18 s on 4 vCPUs (Intel Xeon).", "r²SCAN+D3 relaxation, 2 runs (8 atoms): 43 s (45 k-points, 6 steps) and 83 s (192 k-points, 5 steps) on 4 vCPUs (Intel Xeon).", "r²SCAN+D3 single point with band energies, 2 runs (8 atoms, 5×5×5 k-mesh): 8 s (bands at 3 k-points) and 17 s (bands at 59 k-points) on 4 vCPUs (Intel Xeon).", "s-dftd3, D3 dispersion energies at several volumes (8 atoms): 1 s on 4 vCPUs (AMD EPYC).", "Together these used 11 vCPU-minutes."]}}